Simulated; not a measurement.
{"formula": "Sc6CO5", "space_group": "C2/m", "property": "optical response and colour of a metal", "method": {"name": "r²SCAN", "program": "dft", "known_error": "In our tests on 21 metals, its reflectance near 633 nm missed the measured one by 4 percentage points in the median, but by 19 to 28 in copper, TiN and AuAl₂, and in an earlier test by 38 in VN."}, "notes": ["The spectrum is that of independent particles, without local fields or spin–orbit coupling. The free electrons' damping isn't calculated, but taken as 0.1 eV. The transitions between bands are smeared by 0.1 eV, and their lifetimes, which would smooth peaks and dips, are left out.", "A reflectance is a flat surface's at normal incidence, and the colour is that of its mirror reflection in daylight. They and ε are means over polarisations. The film is free-standing and has that mean ε, and the sunlight is AM1.5G. The sphere is far smaller than the wavelength, and a value for a range is a mean over photon energy. The dip is the lowest clear local minimum from 390 to 750 nm, and its place is only rough.", "The lowest plasmon is taken as the first energy at which ε₁ rises through zero with an ε₂ under 2, or under 5 if that zero is sharp. The strongest peak of energy loss can lie far higher."], "values": {"unscreened_plasma_energy_of_free_electrons_eV": 5.21, "least_unscreened_plasma_energy_over_polarisations_eV": 5.05, "polarisation_of_plasmon_and_onset": "none, as they are those of the mean ε", "lowest_plasmon_eV": 2.86, "interband_onset_eV": null, "width_of_clear_window_above_plasmon_eV": 0.32, "reflectance_percent": {"450 nm": 31, "550 nm": 76, "633 nm": 84, "650 nm": 85}, "permittivity_at_633_nm": {"ε1": -6.9, "ε2": 1.8}, "dip_in_reflectance": {"wavelength_nm": 400, "reflectance_percent": 4}, "interband_ε2": {"0.5 eV": 60, "0.75 eV": 27, "1 eV": 9.8, "1.25 eV": 4.7, "1.5 eV": 2.8, "2 eV": 1.4, "3 eV": 0.93, "5 eV": 1.4}, "plasmonic_quality_−ε1/ε2_at_633_nm": 3.8, "colour_CIELAB": {"L*": 89, "a*": -7, "b*": 41, "C*": 42}, "sunlight_absorbed_by_an_opaque_piece_percent": 24, "daylight_through_a_10_nm_film_percent": 80, "width_of_hyperbolic_range_eV": 0.0, "absorption_of_a_small_sphere_in_water_um2_per_um3": {"400 to 700 nm": 62, "700 to 1350 nm": 3.2}, "mean_interband_ε2_from_800_to_2500_nm": 18}, "structure": {"cell": {"a": 5.485, "b": 9.511, "c": 5.499, "beta": 109.37}, "sites": [["Sc", "4i", 0.245, 0, 0.7565], ["Sc", "8j", 0.2441, 0.1628, 0.2439], ["C", "2a", 0, 0, 0], ["O", "2d", 0, 0.5, 0.5], ["O", "4g", 0, 0.3331, 0], ["O", "4h", 0, 0.1672, 0.5]], "relaxed_in": "r²SCAN", "starting_structure": "a calculated one from the Alexandria database"}, "ground_state": {"method": "r²SCAN", "program": "dft", "energy_above_hull_meV_per_atom": 14, "magnetic_order": "none"}, "notes_on_the_results": {"notes": ["The free electrons' plasma energy is 5.21 eV (5.3 at 9° from a, 5.2 along b and 5.0 nearly perpendicular to the ab plane). With the transitions between bands, the lowest plasmon lies at 2.86 eV, where the mean ε₁ rises through zero and ε₂, with the free electrons' part, is 1.1.", "Up to 8 eV, the mean ε₂ of the transitions between bands has local peaks of 3.1 at 3.7 eV and 5.4 at 6.8 eV. It is already over 1 at 0.3 eV, the lowest energy that is looked at, so no onset is given. But it falls under 1 higher up. Counting only energies below 5 eV, it stays there longest from 2.64 eV, and that stretch ends at 3.19 eV. It stays under 1 from the plasmon up to 3.19 eV, which is a clear window of 0.32 eV.", "At 633 nm, depending on the polarisation, the reflectance runs from 82 to 87%, a contrast of 5 points.", "Between 0.5 and 5 eV, a small sphere of it in water absorbs with its most prominent peak at 2.30 eV, where its cross-section for each volume is 184 μm² per μm³ and ε is −3.5 + 1.2i. The sphere's plasmon needs ε₁ near −3.5 and a small ε₂."]}, "run_times": {"this_property": ["r²SCAN single point with independent-particle optics (12 atoms, 8×8×8 k-mesh, 127 bands, k·p interpolation between the k-points): 53 s on 16 vCPUs (AMD EPYC)."]}}